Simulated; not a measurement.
{"material": "amorphous SiO₂/largely crystalline HfO₂ with an oxide layer of 75% Ti and 25% In", "family": "dipole layers between amorphous silica and largely crystalline hafnia", "design": {"dopant": "In", "codopant": "Ti", "share": 75}, "added_cations_1e14_per_cm2": {"In": 1.81, "Ti": 5.44}, "method": "Learned potentials made this structure. NEP89 quenched the two films, and PET-MAD relaxed them, and then, with every mass set to 25 u, melted the middle of the stack at 5000 K, held it at 3200 K for 4.5 ps, cooled it to 1400 K in 9 ps and then to 100 K, and relaxed it. r²SCAN at 500 eV (PAW, Γ point, dipole correction) then relaxed it for up to 12 steps, towards 0.12 eV/Å. Atoms tagged 0 stayed where the potentials put them, and those tagged 2 moved as one body. The undoped stacks' and crystalline oxides' values were calculated beforehand in the DFT code, with the same PAW files. A threshold shift is the vacuum step of a blank, which is the same stack with a layer of HfO₂, less this stack's.", "check_against_measurements": "This method missed its check: for six elements, differences between mean shifts were 0.32 V off, where 0.25 was allowed and predicting no change gives 0.44. That supports a large change's direction, and not its size. The other quantities are unchecked. No measured shift was compared for In. Measured with Ti alone, in other stacks: about +0.25 V for 1 nm of its oxide (Maeng et al., Applied Physics Letters 96, 082905, 2010).", "limits": "There is no silicon channel, gate metal or fixed charge, and the layer was put at the interface by hand. The potentials have no explicit long-range electrostatics. PET-MAD's energies favour large dipoles more than r²SCAN's do, so it probably exaggerates differences between layers. The slab's free faces can set its gap. The melt's height is fixed by an assumed volume for each oxide, which the added thickness mostly repeats.", "note": "This is one small glass. Its step scatters from glass to glass by 0.6 to 1.2 V, depending on the layer, so only the mean of many is a prediction. A state's shares are as the DFT code divides it among the atoms, and another division would give other shares.", "zero_of_the_shifts": "The blank only adds HfO₂ to HfO₂, which should shift nothing, yet its vacuum step lies 0.26 ± 0.05 V from that of the stack with no layer, for an unknown cause. So the zero of these shifts is unsure by about that much, and those from the blank were mostly more negative than the measured ones. This layer's mean shift is negative from the blank and positive from the stack with no layer, so the calculation doesn't show which way it moves a threshold.", "threshold_shift_of_all_cells_V": {"mean": -0.133, "standard_error": 0.06, "cells": 127, "mean_from_the_stack_with_no_layer": 0.128}, "r2SCAN": {"vacuum_step_hafnia_less_silica_eV": -1.018, "slab_gap_eV": 2.497, "highest_filled_state_shares": {"O": 0.95, "Si": 0.05, "Hf": 0.0, "Ti": 0.0, "In": 0.0}, "lowest_empty_state_shares": {"O": 0.2, "Si": 0.0, "Hf": 0.04, "Ti": 0.76, "In": 0.0}, "threshold_shift_V": 0.564, "largest_force_left_eV_per_angstrom": 0.065, "dopants": {"In": {"effective_coordination_number": 3.81, "oxygen_bond_angstrom": 2.079, "share_of_its_oxygens_on_Si": 0.25, "share_of_its_oxygens_on_Hf": 0.62}, "Ti": {"effective_coordination_number": 4.41, "oxygen_bond_angstrom": 1.88, "share_of_its_oxygens_on_Si": 0.31, "share_of_its_oxygens_on_Hf": 0.62}}, "Si_O_Si_bridges": 41, "oxygens_on_one_Si": 14, "O_O_bonds": 0}, "structure_from_the_learned_potentials": {"cell_angstrom": [10.5, 10.5, 29.0], "elements": "O O Si Si Si O O O Si O O Si O O Si O Si O Si Si O O O O O Si O Si O O O O Si O Si Si O O Si O O O O Si O O O O O O Si O O Si O O O O O O Si O Si O Si Si O O O Si Si O O O O O O O Hf O O Hf O Hf O Hf Hf O Hf O Hf Hf O O Hf O O O Hf O O O O O O Hf O O Hf O O Hf O O Hf O Hf O Hf O Hf Hf Hf O Hf O Hf O O O Hf O O O O O O O O O Hf O O Hf Ti O O O O Ti O Ti Ti O O O O In Ti In O O Ti O O O O", "tags": "11100011100110011011101000011110000000100010011110101111001111101011100022111121112122111221121122212221122111211111211112212211121212112211111211111111111111111111111", "positions_angstrom": [[4.564, 9.893, 10.837], [1.105, 2.084, 10.192], [2.51, 6.217, 10.691], [5.177, 0.056, 6.891], [10.236, 8.836, 7.277], [8.065, 0.122, 8.59], [5.358, 1.85, 13.629], [2.035, 10.084, 10.299], [6.632, 1.787, 12.571], [1.141, 4.42, 7.67], [4.697, 5.555, 5.71], [4.658, 7.696, 15.149], [9.538, 0.567, 10.738], [2.021, 5.082, 5.306], [1.091, 3.98, 6.104], [3.203, 7.663, 10.711], [3.129, 9.233, 11.189], [6.965, 6.523, 6.854], [9.033, 9.894, 9.747], [6.016, 3.69, 9.183], [1.203, 6.286, 9.643], [5.476, 10.496, 8.454], [7.942, 6.79, 9.207], [4.266, 1.364, 6.492], [8.49, 2.088, 6.861], [3.159, 6.142, 5.836], [2.283, 10.496, 5.52], [5.125, 0.752, 9.929], [6.969, 4.317, 10.241], [3.707, 1.624, 10.044], [9.005, 5.469, 15.897], [9.384, 10.019, 6.481], [2.674, 8.983, 6.034], [4.204, 9.258, 6.612], [2.622, 1.268, 6.504], [8.585, 3.684, 6.518], [8.774, 4.814, 7.698], [2.877, 6.382, 7.423], [2.251, 1.064, 9.67], [6.706, 0.15, 6.285], [2.934, 7.616, 5.152], [1.292, 8.655, 6.866], [10.234, 6.984, 13.942], [8.154, 0.487, 7.012], [1.854, 2.555, 5.926], [8.56, 8.664, 10.766], [3.204, 5.075, 9.669], [7.344, 3.3, 12.537], [5.798, 2.209, 8.942], [9.471, 7.399, 7.084], [8.145, 4.16, 11.393], [7.084, 4.106, 5.927], [5.288, 8.118, 13.702], [10.323, 1.92, 11.163], [4.919, 1.526, 16.643], [6.541, 7.221, 11.514], [10.009, 3.853, 5.671], [5.543, 4.683, 8.074], [2.529, 9.229, 12.715], [2.389, 5.693, 12.226], [7.981, 7.116, 10.781], [7.415, 6.602, 13.984], [10.234, 5.602, 14.797], [2.164, 1.002, 8.064], [6.148, 6.883, 13.046], [2.068, 5.464, 8.487], [7.887, 3.228, 17.715], [6.171, 1.288, 11.123], [9.384, 3.234, 10.93], [8.352, 6.4, 7.716], [6.032, 5.204, 6.6], [10.206, 9.215, 8.858], [9.357, 3.409, 22.203], [1.851, 10.27, 21.584], [2.459, 1.708, 19.924], [2.5, 0.138, 17.928], [8.627, 5.732, 11.489], [0.0, 4.247, 13.964], [3.294, 8.67, 22.033], [7.938, 0.131, 17.871], [7.64, 4.596, 20.152], [9.002, 8.945, 18.402], [9.936, 8.753, 23.848], [5.983, 3.59, 21.03], [1.882, 1.675, 23.509], [3.063, 1.633, 21.846], [7.67, 7.086, 15.946], [4.815, 5.562, 20.741], [4.05, 1.92, 18.48], [4.111, 3.452, 21.999], [8.669, 1.49, 21.998], [1.208, 10.441, 19.649], [0.406, 6.061, 18.333], [6.793, 4.826, 22.744], [6.048, 10.487, 20.902], [2.724, 3.534, 18.239], [9.748, 7.103, 21.962], [7.195, 7.816, 23.774], [5.919, 6.69, 22.823], [4.9, 7.225, 18.743], [9.862, 10.245, 21.708], [1.487, 3.625, 21.71], [1.963, 8.721, 23.663], [6.786, 2.265, 22.174], [4.567, 9.01, 16.158], [0.608, 6.996, 23.423], [1.705, 6.885, 21.724], [2.936, 8.885, 19.975], [6.768, 7.205, 19.48], [2.254, 5.338, 20.022], [1.874, 5.1, 23.732], [1.136, 0.301, 16.176], [2.559, 1.266, 15.106], [1.087, 5.764, 15.745], [8.982, 1.735, 18.534], [5.084, 5.589, 13.02], [8.702, 5.313, 21.964], [9.675, 7.918, 16.826], [1.179, 3.456, 19.616], [7.489, 1.129, 15.647], [3.701, 8.806, 18.118], [3.006, 5.246, 22.024], [0.494, 3.458, 23.404], [5.645, 6.678, 15.918], [8.364, 8.613, 22.369], [9.878, 1.493, 23.691], [6.341, 10.268, 16.744], [10.154, 5.033, 20.394], [5.179, 10.198, 18.622], [7.362, 10.406, 22.367], [3.837, 5.444, 18.824], [9.898, 5.284, 23.744], [7.12, 8.321, 17.666], [5.379, 8.461, 21.586], [7.393, 6.907, 21.426], [5.15, 3.81, 18.675], [3.924, 6.836, 23.084], [4.29, 0.094, 22.271], [2.717, 6.963, 17.74], [7.545, 9.051, 20.127], [8.93, 4.98, 18.469], [5.025, 1.748, 20.25], [7.828, 1.357, 20.08], [0.67, 10.343, 23.297], [3.449, 5.314, 13.685], [0.356, 1.851, 12.707], [0.165, 2.02, 15.655], [10.261, 3.427, 18.245], [7.772, 0.716, 13.043], [1.032, 7.119, 16.874], [7.451, 9.138, 15.287], [8.416, 0.072, 14.592], [0.431, 6.717, 20.073], [8.849, 6.967, 19.27], [3.297, 6.852, 14.736], [7.18, 5.796, 17.714], [10.395, 0.136, 17.954], [6.276, 4.051, 16.828], [4.176, 2.315, 14.915], [1.082, 8.503, 13.893], [1.64, 8.764, 16.035], [2.791, 3.545, 14.039], [0.972, 2.704, 14.194], [10.29, 10.081, 14.701], [0.283, 8.581, 19.547], [4.775, 3.971, 15.505], [10.498, 1.684, 20.06]]}, "structure_after_r2SCAN": {"cell_angstrom": [10.5, 10.5, 29.0], "elements": "O O Si Si Si O O O Si O O Si O O Si O Si O Si Si O O O O O Si O Si O O O O Si O Si Si O O Si O O O O Si O O O O O O Si O O Si O O O O O O Si O Si O Si Si O O O Si Si O O O O O O O Hf O O Hf O Hf O Hf Hf O Hf O Hf Hf O O Hf O O O Hf O O O O O O Hf O O Hf O O Hf O O Hf O Hf O Hf O Hf Hf Hf O Hf O Hf O O O Hf O O O O O O O O O Hf O O Hf Ti O O O O Ti O Ti Ti O O O O In Ti In O O Ti O O O O", "tags": "11100011100110011011101000011110000000100010011110101111001111101011100022111121112122111221121122212221122111211111211112212211121212112211111211111111111111111111111", "positions_angstrom": [[4.648, 10.029, 10.825], [1.185, 2.222, 10.147], [2.52, 6.357, 10.632], [5.177, 0.056, 6.891], [10.236, 8.836, 7.277], [8.065, 0.122, 8.59], [5.403, 2.035, 13.523], [2.105, 10.224, 10.322], [6.677, 1.967, 12.481], [1.141, 4.42, 7.67], [4.697, 5.555, 5.71], [4.723, 7.981, 14.978], [9.63, 0.665, 10.652], [2.021, 5.082, 5.306], [1.091, 3.98, 6.104], [3.242, 7.794, 10.587], [3.223, 9.342, 11.139], [6.965, 6.523, 6.854], [9.071, 9.956, 9.733], [6.118, 3.684, 9.125], [1.211, 6.372, 9.589], [5.476, 10.496, 8.454], [7.986, 6.861, 9.184], [4.266, 1.364, 6.492], [8.49, 2.088, 6.861], [3.159, 6.142, 5.836], [2.283, 10.496, 5.52], [5.188, 0.847, 9.865], [7.036, 4.362, 10.181], [3.788, 1.754, 9.936], [9.084, 5.752, 15.762], [9.384, 10.019, 6.481], [2.674, 8.983, 6.034], [4.204, 9.258, 6.612], [2.622, 1.268, 6.504], [8.585, 3.684, 6.518], [8.774, 4.814, 7.698], [2.877, 6.382, 7.423], [2.316, 1.176, 9.648], [6.706, 0.15, 6.285], [2.934, 7.616, 5.152], [1.292, 8.655, 6.866], [10.236, 7.232, 13.786], [8.154, 0.487, 7.012], [1.854, 2.555, 5.926], [8.598, 8.76, 10.78], [3.189, 5.132, 9.692], [7.403, 3.465, 12.508], [5.954, 2.208, 8.802], [9.471, 7.399, 7.084], [8.209, 4.277, 11.338], [7.084, 4.106, 5.927], [5.344, 8.351, 13.518], [10.379, 2.039, 11.076], [4.977, 1.83, 16.436], [6.539, 7.321, 11.363], [10.009, 3.853, 5.671], [5.543, 4.683, 8.074], [2.678, 9.317, 12.675], [2.374, 5.939, 12.198], [8.022, 7.218, 10.738], [7.451, 6.826, 13.824], [10.286, 5.847, 14.628], [2.164, 1.002, 8.064], [6.158, 7.072, 12.905], [2.068, 5.464, 8.487], [7.957, 3.584, 17.447], [6.189, 1.489, 11.044], [9.427, 3.34, 10.851], [8.352, 6.4, 7.716], [6.032, 5.204, 6.6], [10.206, 9.215, 8.858], [9.46, 3.786, 21.956], [1.954, 10.647, 21.337], [2.549, 2.082, 19.679], [2.567, 0.471, 17.713], [8.662, 5.844, 11.456], [0.002, 4.478, 13.805], [3.397, 9.047, 21.786], [8.033, 0.471, 17.634], [7.745, 4.956, 19.917], [9.095, 9.284, 18.184], [10.039, 9.131, 23.6], [6.108, 3.949, 20.821], [1.985, 2.052, 23.262], [3.166, 2.01, 21.599], [7.766, 7.405, 15.741], [4.936, 5.941, 20.495], [4.137, 2.315, 18.259], [4.214, 3.829, 21.752], [8.772, 1.868, 21.751], [1.284, 10.822, 19.428], [0.51, 6.377, 18.116], [6.896, 5.203, 22.496], [6.146, 10.84, 20.649], [2.804, 3.902, 18.001], [9.851, 7.481, 21.715], [7.298, 8.194, 23.527], [6.022, 7.067, 22.575], [4.99, 7.602, 18.52], [9.965, 10.622, 21.46], [1.59, 4.003, 21.462], [2.066, 9.098, 23.416], [6.907, 2.656, 21.977], [4.658, 9.322, 15.944], [0.711, 7.373, 23.176], [1.808, 7.262, 21.477], [3.035, 9.228, 19.754], [6.858, 7.551, 19.247], [2.375, 5.704, 19.781], [1.977, 5.478, 23.485], [1.199, 0.567, 15.998], [2.593, 1.544, 14.94], [1.168, 6.022, 15.528], [9.046, 2.096, 18.278], [5.09, 5.796, 12.912], [8.805, 5.69, 21.717], [9.769, 8.223, 16.614], [1.261, 3.841, 19.375], [7.555, 1.427, 15.412], [3.775, 9.153, 17.902], [3.108, 5.623, 21.776], [0.597, 3.835, 23.156], [5.725, 6.977, 15.755], [8.467, 8.99, 22.122], [9.981, 1.87, 23.444], [6.424, 10.582, 16.533], [10.265, 5.403, 20.168], [5.282, 10.519, 18.41], [7.464, 10.784, 22.12], [3.951, 5.817, 18.591], [10.001, 5.661, 23.497], [7.219, 8.662, 17.445], [5.482, 8.838, 21.338], [7.491, 7.283, 21.186], [5.238, 4.167, 18.397], [4.027, 7.214, 22.837], [4.393, 0.471, 22.024], [2.805, 7.303, 17.533], [7.666, 9.41, 19.894], [9.017, 5.338, 18.217], [5.123, 2.116, 20.016], [7.893, 1.745, 19.836], [0.773, 10.72, 23.05], [3.473, 5.556, 13.629], [0.388, 2.004, 12.628], [0.179, 2.265, 15.505], [10.334, 3.79, 18.018], [7.836, 0.882, 12.848], [1.118, 7.402, 16.664], [7.526, 9.427, 15.081], [8.517, 0.342, 14.41], [0.524, 7.088, 19.85], [8.956, 7.314, 19.05], [3.364, 7.118, 14.645], [7.254, 6.153, 17.519], [10.464, 0.467, 17.752], [6.345, 4.441, 16.558], [4.198, 2.582, 14.754], [1.12, 8.719, 13.749], [1.736, 9.048, 15.864], [2.798, 3.783, 13.897], [1.002, 2.953, 14.054], [10.378, 10.318, 14.532], [0.394, 8.93, 19.313], [4.767, 4.267, 15.306], [10.578, 2.058, 19.809]]}, "run_times": ["melt and quench of 2 cells with the learned potential PET-MAD, 64 runs (167 atoms): 2,274 to 6,223 s each on 4 vCPUs (AMD EPYC, Intel Xeon).", "r²SCAN relaxation, 128 runs (167 atoms): 106 to 886 s each on 16 vCPUs (AMD EPYC, Intel Xeon).", "HSE06 single point, 4 runs (167 atoms): 436 to 831 s each on 16 vCPUs (AMD EPYC, Intel Xeon)."]}